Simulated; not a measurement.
{"property": "core-level binding energies and their shifts (XPS)", "surface": "bare NiAl(110)", "species": "ZnMe2 (dimethylzinc), after a reaction on the surface. It is split into CH3Zn (bonded to the surface's Al and Ni) and CH3 (bonded to the surface's Al and Ni). Within the adsorbate 1 Zn–C bond opened.", "structure_from": "r²SCAN+rVV10 in our DFT code relaxed it, after a search with a learned potential. That search was for the whole adsorbate and met this product on the way, so other products may lie lower, and the barrier to it wasn't calculated. In that functional it lies at -1.47 eV from the clean slab and the free adsorbate.", "series": ["Core levels of the products of the adsorption of ZnMe2 on bare silicides and aluminides, changing the compound"], "slab": "The slab was cut from the bulk crystal, with 4 atomic layers. The lowest 2 are held at the bulk's places. Here its cell has 32 Ni, 32 Al, Zn, 2 C and 6 H in all, on 0.92 nm², which makes 1.08 of the added species per nm².", "definition": "A binding energy is the energy that takes one electron out of that atom's core shell, with the other electrons relaxed and the nuclei held, as in the main line of an X-ray photoelectron spectrum (XPS). It counts from the Fermi level. For a shift from a gas, the clean face's work function is added. A shift is this line less the other, so that a positive one is a higher binding energy. Its initial-state part is the change in the depth of the shell's Kohn–Sham level without a hole, and its final-state part is the rest, which is negative where the hole is better screened. Satellites, multiplets and vibrations are left out.", "method": "Plane-wave PAW DFT in VASP 6.6.1, in r²SCAN, RPBE and PBEsol, all on that one structure, with a cutoff of 450 eV, real-space projectors, Gaussian smearing of 0.15 eV, a Γ-centred 3×3 mesh, and the Coulomb kernel cut off across the vacuum. The PAW files are Ni, Al_GW, Zn, C and H. Each energy is the difference of two self-consistent total energies, with and without the hole (ΔSCF). The hole is spherical and has no spin, and the rest of the core is frozen. The runs have no spin. The electron goes to the Fermi level. Our own classical correction, for a charge and its mirror image with the calculated dipole, takes out the repulsion of the hole's periodic images. Charges are Bader's, from critic2, and count the hole's own. They're only a rough guide to a shift, since a hole makes its atom's basin swell, and the border between two atoms of one element moves easily. So a species' gain of Bader electrons overstates what the hole draws from the slab, most of all where its atom is bonded to the surface. A bond here is a distance within about 0.4 Å of the sum of two covalent radii.", "scale": "The calculation gives only differences, so each functional is made to match one measured line of each element, which no shift depends on: Zn 2p3/2 at 1021.8 eV from the Fermi level in zinc (as given by the X-Ray Data Booklet); C 1s at 290.84 eV in CH4 gas (as given by Wang and Chong, 2025); Ni 2p3/2 at 852.8 eV from the Fermi level in NiAl (as given by Hsu et al., 1988); Al 2p3/2 at 72.7 eV from the Fermi level in aluminium (as given by Preobrajenski et al., 2021).", "known_errors": "Our lab check was on faces of metals, clean and with atoms or small molecules. r²SCAN missed 19 measured shifts of the substrate's own top atoms by 0.07 eV on average, or 20% of their mean size (RPBE by 0.06 eV and PBEsol by 0.06 eV), and by 0.1 at most, and had the right sign in 15 of the 15 of 0.2 eV or more. It missed 34 binding energies by 0.20 eV on average, or 0.05% (RPBE by 0.26 eV and PBEsol by 0.27 eV), and by 0.7 at most. In a change of those from one species or surface to another it missed by 0.29 eV, or 23% of the changes' mean size. That met our own marks. It had no case like this one, with such a species on this sort of substrate, so these values' errors may be larger. The scale of Zn and Al is set in a metallic crystal, and carries over to other materials less well. On such scales r²SCAN's binding energies of gases were off from measurements by -0.1 to +0.1 eV for Sn, -1.2 to -0.3 eV for Ti, -1.1 to -0.3 eV for Cr, +0.3 to +0.4 eV for Fe and +0.2 to +0.9 eV for Co (at most 0.3%), and no other element was tested. A distance between such a line and another element's has that error too, and shifts between like compounds should be surer. On the molecules by which we chose the PAW files, r²SCAN's shifts differed on average from those of all-electron PySCF, whose whole core relaxes, by 0.14 eV for Zn (6%; 3 molecules; 0.29 eV in the final-state part alone), 0.05 eV for C (1%; 10 molecules; 0.03 eV in the final-state part alone), 0.08 eV for Ni (8%; 3 molecules; 0.23 eV in the final-state part alone) and 0.15 eV for Al (6%; 6 molecules; 0.09 eV in the final-state part alone). In tests on Al, Cu or Ru, a line moved by 0.02 eV on average and 0.07 at most with the holes twice as far apart, at the same coverage (6 holes, in PBEsol); by 0.01 eV on average and 0.02 at most with a finer k-mesh (6 holes, in PBEsol); by 0.04 eV on average and 0.14 at most with a cutoff of 600 eV and exact projectors (6 holes, in r²SCAN). At the top of a tall species the holes' distance moved one by 0.11 eV. No thicker slab of a metal was tested. No shift of a surface species from a free molecule was checked against measurements, and such a one also has the error of the face's vacuum level. The lines are for this coverage, and include the field of the species in the other cells. In three PBEsol tests outside metals, a quarter of the coverage moved a line by 0.14 to 0.37 eV, or 14 to 27% of the species' change to the vacuum level. A line also depends on its structure: bonds 0.02 Å shorter moved one molecule's Hf 4f by 0.22 eV.", "substrate": {"about": "Its own lines are of a hole in a supercell of 128 atoms of the bulk crystal, at the slab's calculated lattice. The scales' crystals have lattices of their own, so even a pure metal's line can differ a little from the one that sets its scale.", "binding_energy_eV": {"Ni 2p3/2": {"r²SCAN": 852.87, "RPBE": 852.87, "PBEsol": 852.87}, "Al 2p3/2": {"r²SCAN": 72.42, "RPBE": 72.48, "PBEsol": 72.46}}, "clean_face's_work_function_eV": {"r²SCAN": 4.83, "RPBE": 4.62, "PBEsol": 4.81}, "work_function_with_the_species_in_r²SCAN_eV": 4.58}, "lines": [{"line": "Zn 2p3/2", "atom": "Zn1", "which_is": "Zn in CH3Zn, bonded to C, and to 2 Ni and Al of the surface", "atoms_like_it_with_itself": 1, "bond_lengths_ang": {"C": [1.94], "surface Ni": [2.47, 2.47], "surface Al": [2.74]}, "height_over_the_clean_face's_outermost_heavy_atom_ang": 1.9, "binding_energy_eV": {"r²SCAN": 1021.29, "RPBE": 1021.32, "PBEsol": 1021.32}, "shifts": [{"from": "free ZnMe2's Zn bonded to 2 C", "eV": {"r²SCAN": -2.57, "RPBE": -2.63, "PBEsol": -2.52}, "initial-state_part_in_r²SCAN_eV": 0.65, "final-state_part_in_r²SCAN_eV": -3.22}], "in_r²SCAN": {"bader_charge_without_and_with_the_hole_e": [0.4, 0.59], "species'_gain_of_bader_electrons_with_the_hole": 0.84, "correction_for_the_hole's_images_already_included_eV": -0.01}}, {"line": "C 1s", "atom": "C2", "which_is": "C in CH3, bonded to 3 H, and to Al and 2 Ni of the surface", "atoms_like_it_with_itself": 1, "bond_lengths_ang": {"H": [1.1, 1.11, 1.11], "surface Al": [2.17], "surface Ni": [2.23, 2.24]}, "height_over_the_clean_face's_outermost_heavy_atom_ang": 1.6, "binding_energy_eV": {"r²SCAN": 284.03, "RPBE": 284.09, "PBEsol": 284.16}, "shifts": [{"from": "free ZnMe2's C bonded to 3 H and Zn", "eV": {"r²SCAN": -0.7, "RPBE": -0.84, "PBEsol": -0.72}, "initial-state_part_in_r²SCAN_eV": 2.36, "final-state_part_in_r²SCAN_eV": -3.06}], "in_r²SCAN": {"bader_charge_without_and_with_the_hole_e": [-0.69, -1.35], "species'_gain_of_bader_electrons_with_the_hole": 0.58, "correction_for_the_hole's_images_already_included_eV": -0.01}}, {"line": "C 1s", "atom": "C3", "which_is": "C in CH3Zn, bonded to 3 H and Zn", "atoms_like_it_with_itself": 1, "bond_lengths_ang": {"H": [1.09, 1.09, 1.09], "Zn": [1.94]}, "height_over_the_clean_face's_outermost_heavy_atom_ang": 3.8, "doubt": "With a hole in every cell the work function is under 2 eV, so the species probably draws too many electrons. In one such test, putting the holes twice as far apart cut those by 30%, and the line by 0.11 eV.", "binding_energy_eV": {"r²SCAN": 283.17, "RPBE": 283.3, "PBEsol": 283.34}, "shifts": [{"from": "free ZnMe2's C bonded to 3 H and Zn", "eV": {"r²SCAN": -1.56, "RPBE": -1.63, "PBEsol": -1.54}, "initial-state_part_in_r²SCAN_eV": 0.49, "final-state_part_in_r²SCAN_eV": -2.05}], "in_r²SCAN": {"bader_charge_without_and_with_the_hole_e": [-0.35, -1.17], "species'_gain_of_bader_electrons_with_the_hole": 0.67, "correction_for_the_hole's_images_already_included_eV": -0.25}}, {"line": "Ni 2p3/2", "atom": "Ni4", "which_is": "surface Ni bonded to 6 Al and 4 Ni, and to C of the species", "atoms_like_it_with_itself": 2, "bond_lengths_ang": {"Al": [2.43, 2.46, 2.48, 2.5, 2.5, 2.55], "Ni": [2.72, 2.81, 2.87, 2.92], "species C": [2.23]}, "height_over_the_clean_face's_outermost_heavy_atom_ang": -0.1, "binding_energy_eV": {"r²SCAN": 852.59, "RPBE": 852.59, "PBEsol": 852.6}, "shifts": [{"from": "the substrate's own line", "eV": {"r²SCAN": -0.29, "RPBE": -0.29, "PBEsol": -0.27}, "initial-state_part_in_r²SCAN_eV": -0.21, "final-state_part_in_r²SCAN_eV": -0.08}], "in_r²SCAN": {"bader_charge_without_and_with_the_hole_e": [-1.29, -0.52], "correction_for_the_hole's_images_already_included_eV": 0.0}}, {"line": "Al 2p3/2", "atom": "Al5", "which_is": "surface Al bonded to 6 Ni and 4 Al, and to C of the species", "atoms_like_it_with_itself": 1, "bond_lengths_ang": {"Ni": [2.45, 2.45, 2.48, 2.48, 2.5, 2.5], "Al": [2.86, 2.87, 2.89, 2.91], "species C": [2.17]}, "height_over_the_clean_face's_outermost_heavy_atom_ang": 0.0, "binding_energy_eV": {"r²SCAN": 72.72, "RPBE": 72.76, "PBEsol": 72.74}, "shifts": [{"from": "the substrate's own line", "eV": {"r²SCAN": 0.29, "RPBE": 0.29, "PBEsol": 0.29}, "initial-state_part_in_r²SCAN_eV": 0.32, "final-state_part_in_r²SCAN_eV": -0.03}], "in_r²SCAN": {"bader_charge_without_and_with_the_hole_e": [1.83, 0.26], "correction_for_the_hole's_images_already_included_eV": 0.0}}, {"line": "Ni 2p3/2", "atom": "Ni6", "which_is": "surface Ni bonded to 6 Al and 4 Ni, and to Zn of the species", "atoms_like_it_with_itself": 2, "bond_lengths_ang": {"Al": [2.4, 2.43, 2.45, 2.48, 2.5, 2.5], "Ni": [2.79, 2.8, 2.8, 2.87], "species Zn": [2.47]}, "height_over_the_clean_face's_outermost_heavy_atom_ang": -0.2, "binding_energy_eV": {"r²SCAN": 852.77, "RPBE": 852.75, "PBEsol": 852.74}, "shifts": [{"from": "the substrate's own line", "eV": {"r²SCAN": -0.1, "RPBE": -0.12, "PBEsol": -0.13}, "initial-state_part_in_r²SCAN_eV": -0.1, "final-state_part_in_r²SCAN_eV": 0.0}], "in_r²SCAN": {"bader_charge_without_and_with_the_hole_e": [-1.7, -0.87], "correction_for_the_hole's_images_already_included_eV": 0.0}}, {"line": "Al 2p3/2", "atom": "Al7", "which_is": "surface Al bonded to 6 Ni and 4 Al, and to Zn of the species", "atoms_like_it_with_itself": 1, "bond_lengths_ang": {"Ni": [2.45, 2.45, 2.5, 2.5, 2.52, 2.53], "Al": [2.84, 2.84, 2.85, 2.93], "species Zn": [2.74]}, "height_over_the_clean_face's_outermost_heavy_atom_ang": 0.0, "binding_energy_eV": {"r²SCAN": 72.3, "RPBE": 72.38, "PBEsol": 72.39}, "shifts": [{"from": "the substrate's own line", "eV": {"r²SCAN": -0.12, "RPBE": -0.1, "PBEsol": -0.06}, "initial-state_part_in_r²SCAN_eV": 0.09, "final-state_part_in_r²SCAN_eV": -0.21}], "in_r²SCAN": {"bader_charge_without_and_with_the_hole_e": [1.53, -0.14], "correction_for_the_hole's_images_already_included_eV": 0.0}}], "agreement_of_the_functionals": {"shifts_whose_sign_they_agree_on": 6, "shifts_whose_sign_they_disagree_on": 0, "other_shifts_within_0.1_eV_of_zero_in_one_or_more": 1, "their_mean_span": "0.06 eV, or 8% of the shifts' mean size"}, "clean_face's_top_atoms'_binding_energies_in_r²SCAN_eV": ["Al bonded to 6 Ni and 4 Al, 0.0 Å deep: 72.25", "Ni bonded to 6 Al and 4 Ni, 0.2 Å deep: 852.50", "Al bonded to 8 Ni and 6 Al, 2.1 Å deep: 72.27", "Ni bonded to 8 Al and 6 Ni, 2.1 Å deep: 852.83"], "structure": {"about": "In Å, with z along the outward normal. The atoms with lines are numbered, and the rest of the species and the slab's nearest atoms follow.", "cell_ang": [[11.43, 0.0, 0.0], [-5.715, 8.082, 0.0], [0.0, 0.0, 21.0]], "atoms": ["Zn1 0.00 0.00 0.00", "C2 0.01 -3.58 -0.31", "C3 0.02 -0.15 1.94", "Ni4 1.37 -4.18 -1.97", "Al5 0.01 -2.11 -1.91", "Ni6 1.40 -0.10 -2.03", "Al7 0.00 1.97 -1.91", "H -0.88 -4.14 0.04", "H 0.02 -2.66 0.29", "H 0.89 -4.15 0.03", "H -0.86 -0.70 2.29", "H 0.92 -0.67 2.28", "H 0.00 0.84 2.39", "Ni -1.36 -4.18 -1.98", "Al 0.01 -0.10 -3.99", "Al 0.01 -4.15 -3.98", "Al 2.86 -0.11 -3.97", "Ni 1.44 3.95 -2.06", "Ni -1.39 -0.10 -2.03", "Ni -1.43 3.95 -2.06", "Al 2.84 -4.15 -3.94", "Al 2.85 1.91 -1.88", "Ni -1.41 -2.12 -3.97", "Ni 1.42 -2.12 -3.97", "Al 0.00 -6.28 -1.95", "Al 2.88 -6.17 -1.87", "Al 2.87 -2.12 -1.90", "Ni -1.43 1.90 -3.98", "Ni 1.44 1.91 -3.99", "Ni 1.44 -6.16 -3.97", "Al 0.00 3.93 -3.97", "Ni 4.27 -0.12 -2.06", "Al -2.86 -2.12 -1.90"]}, "run_times": ["the ground state of a slab in VASP, in PBEsol and then RPBE and then r²SCAN (73 atoms): 1,131 s on 16 vCPUs (Intel Xeon).", "a core hole of a slab in VASP, in PBEsol and then RPBE and then r²SCAN, 7 runs (73 atoms): 705 to 1,343 s each on 16 vCPUs (AMD EPYC, Intel Xeon)."]}